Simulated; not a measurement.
{"formula": "Hf3SiO8", "space_group": "P-43m", "property": "surface energy and band edges", "of": {"face": "(1 1 1)", "terminations": ["O, with 3 O at 0.66 Å and Hf3Si at 1.21 Å beneath it as cut", "3 O, with O at 0.63 Å and Hf3Si at 0.88 Å beneath it as cut"]}, "method": {"name": "r²SCAN on a slab, with HSE06 for the band edges that are marked so", "program": "dft", "known_error": "In our tests on ten faces, ionisation energies were on average 0.4 eV off in HSE06 and 0.8 in r²SCAN, and up to 1.1 and 1.7 too low (MgO), and seven faces' affinities 0.3 and 0.4 eV off on average, and up to 0.9 and 1.2; the surface energy is untested."}, "notes": ["The band edges are the crystal's own, and leave out the face's states in the gap, which either side may hold.", "The cut breaks 13.9 Hf–O (2.06 to 2.37 Å) and 2.3 Si–O (1.67 Å) bonds per nm², for the two new faces together.", "The slab's two sides differ, so its energy and stress are their means, and any pair of numbers is in the order of the terminations.", "The slab is bare and stoichiometric. A learned potential (PET-OMat) chose its cut and starting positions, from which r²SCAN relaxed it, with its middle held. A reconstruction may have been missed.", "The values leave out spin–orbit coupling.", "The remaining notes are on the crystal's structure and ground state.", "The gap in r²SCAN is typically 20 to 30% too narrow, by our tests."], "caution": "Some of these results are doubtful; see the notes after them.", "values": {"mean_surface_energy_J_per_m2": 1.38, "ionisation_energy_eV": [7.21, 8.28], "electron_affinity_eV": [2.4, 3.47], "ionisation_energy_hse06_eV": [7.92, 9.1], "electron_affinity_hse06_eV": [1.89, 3.07], "filled_surface_states_above_valence_top_eV": 0.94, "mean_tensile_surface_stress_averaged_over_directions_N_per_m": 2.8, "outer_atoms_move_out_from_slab_middle_A": [{"O": -0.16}, {"O": -0.03}]}, "structure": {"cell": {"a": 4.998}, "sites": [["Hf", "3c", 0, 0.5, 0.5], ["Si", "1a", 0, 0, 0], ["O", "4e", 0.193, 0.193, 0.193], ["O", "4e", 0.6957, 0.6957, 0.6957]], "relaxed_in": "r²SCAN", "starting_structure": "a calculated one from the Alexandria database", "slab": {"atoms": 72, "thickness_A": 17.3, "surface_cell": {"a": 7.07, "b": 7.07, "gamma": 60.0}}}, "ground_state": {"method": "r²SCAN", "program": "dft", "energy_above_hull_meV_per_atom": 69, "magnetic_order": "none"}, "notes_on_the_results": {"notes": ["Relaxing forms new Si–O bonds of 1.75 Å in place of severed ones.", "The surface energy isn't converged with thickness: a thinner slab gives 1.49 J/m²."]}, "run_times": {"this_property": ["The learned potential PET-OMat, first guess at the structure, which DFT may not use (12 atoms): 15 s on 4 vCPUs (Intel Xeon).", "The learned potential PET-OMat, screening and relaxations of candidate slabs, 3 runs (at most 128 atoms): from 2.4 min (1 face) to 5.8 min (9 faces) on 16 vCPUs, summing to 12 min.", "r²SCAN single point, 6 runs (cell with vacuum): from 19 s (72 atoms, 9 k-points) to 30 s (60 atoms, 25 k-points) on 16 vCPUs (AMD EPYC), summing to 2.3 min.", "r²SCAN single point, 6 runs: from 11 s (48 atoms, 4 k-points, cell with vacuum) to 45 s (36 atoms, 15 k-points, cell with vacuum) on 4 vCPUs (AMD EPYC), summing to 2.9 min.", "r²SCAN single point, 3 runs: from 5 s (12 atoms, 5×5×5 k-mesh) to 43 s (48 atoms, 9 k-points, cell with vacuum) on 4 vCPUs, summing to 64 s.", "r²SCAN relaxation in a fixed cell (48 atoms, 9 k-points, cell with vacuum, 6 steps): 69 s on 4 vCPUs (Intel Xeon 6975P-C).", "r²SCAN relaxation in a fixed cell, 5 runs (cell with vacuum): from 20 s (36 atoms, 16 k-points, 5 steps) to 63 s (60 atoms, 12 k-points, 9 steps) on 16 vCPUs (AMD EPYC), summing to 3.5 min.", "r²SCAN single point with band energies, 3 runs (cell with vacuum): from 31 s (72 atoms, 9 k-points, bands at 7 k-points) to 62 s (60 atoms, 15 k-points, bands at 22 k-points) on 16 vCPUs (AMD EPYC), summing to 2.4 min.", "r²SCAN single point with band energies (12 atoms, 54 k-points, bands at 1 k-point): 5 s on 4 vCPUs (AMD EPYC).", "HSE06 single point with band energies (12 atoms, 54 k-points, bands at 1 k-point): 9 s on 16 vCPUs (AMD EPYC).", "HSE06 single point, 3 runs (cell with vacuum): from 30 s (48 atoms, 4 k-points) to 54 s (36 atoms, 6 k-points) on 16 vCPUs (AMD EPYC), summing to 2.1 min.", "Together these used 6.4 vCPU-hours.", "These runs were for 3 cuts of its faces together."]}}